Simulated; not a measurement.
{"formula": "TiRu3O8", "space_group": "Immm", "property": "plasma frequency and Fermi velocity", "method": {"name": "r²SCAN", "program": "The DFT code and BoltzTraP2 26.3.1", "known_error": "In our tests on 28 metals, its plasma frequencies missed the measured ones by 13% in the median and were mostly too high, most of all in the magnets Fe and FeSn, at 1.7 and 2.6 times the measured."}, "notes": ["BoltzTraP2 interpolated the bands from 366 irreducible k-points. The sums over the Fermi surface are at 300 K, without spin–orbit coupling. The plasma frequency is Drude's, unscreened. All electrons are taken to have one mean free path λ, which isn't calculated. Correlations that make electrons heavier are left out.", "These are the figures of the magnetic order that is given, and can change much with that order.", "The remaining notes are on the crystal's structure and ground state.", "Without a U, r²SCAN can turn an insulating oxide or halide with moments into a metal.", "r²SCAN can give a metal moments that are too large, or that the real one lacks, and can choose the wrong order."], "caution": "The crystal's structure or ground state is in some doubt; see the notes after the results.", "values": {"plasma_frequency_eV": 1.99, "rms_fermi_velocity_1e5_m_per_s": 2.82, "resistivity_times_mean_free_path_1e-16_ohm_m2": 37.6, "lowest_plasma_frequency_eV": 1.38, "highest_plasma_frequency_eV": 2.58, "resistivity_times_mean_free_path_along_best_axis_1e-16_ohm_m2": 25.9, "resistivity_times_mean_free_path_along_worst_axis_1e-16_ohm_m2": 63.9}, "structure": {"cell": {"a": 5.901, "b": 6.562, "c": 6.548}, "sites": [["Ti", "2a", 0, 0, 0], ["Ru", "2b", 0, 0.5, 0.5], ["Ru", "4f", 0.2579, 0.5, 0], ["O", "4g", 0, 0.3082, 0], ["O", "4h", 0, 0.2101, 0.5], ["O", "8m", 0.2402, 0, 0.2002]], "relaxed_in": "r²SCAN", "starting_structure": "an ordered model of a disordered alloy, made by putting other elements into a structure from the Materials Project or the Crystallography Open Database and relaxing it with the learned potential PET-OMat"}, "ground_state": {"method": "r²SCAN", "program": "dft", "energy_above_hull_meV_per_atom": 43, "magnetic_order": "antiferromagnetic", "kind_of_order_is_decided_in_this_method": false}, "notes_on_the_results": {"notes": ["The plasma frequency is 2.58 eV along c, 1.82 along a and 1.38 along b, with a root mean square of 1.99.", "The resistivity times λ is 25.9 × 10⁻¹⁶ Ω m² along c, 39.4 along a and 63.9 along b, with a harmonic mean of 37.6.", "The remaining notes are on the crystal's structure and ground state.", "The magnetic order is undecided, since the lowest states are too close to rank with confidence.", "The ground state leaves out spin–orbit coupling, which is strong on Ru, and can change or remove the moments, and with them the order and any gap."]}, "run_times": {"this_property": ["r²SCAN single point with band energies, 5 runs (24 atoms, 360 k-points, spin-polarised): from 23 s (bands at 63 k-points) to 58 s (bands at 366 k-points) on 16 vCPUs (AMD EPYC), summing to 3.4 min.", "BoltzTraP2, band interpolation and Boltzmann transport, 3 runs (24 atoms): from 3 s (16 bands, 63 irreducible k-points) to 4 s (18 bands, 366 irreducible k-points) on 4 vCPUs (Intel Xeon), summing to 11 s.", "Together these used 55 vCPU-minutes."]}}